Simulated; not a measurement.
{"formula": "YSeI", "space_group": "Pmmn", "property": "refractive index and optical absorption", "method": {"name": "r²SCAN+rVV10 by independent particles, moved to HSE06's gap, without excitons, local fields, phonons or spin–orbit coupling", "program": "dft", "known_error": "In our tests on 54 crystals with direct gaps over 1.2 eV, it missed the refractive index measured below the gap by 3% on average, while Abbe numbers were about a quarter too high, and absorption near the edge was often only half the measured."}, "notes": ["Local fields would lower the index and the absorption most for light polarised perpendicular to its layers. In our tests on four layered semiconductors, that index less the one within the layers was 0.2 to 0.6 too high, so a large birefringence may be half the real one, and a small one many times too small or of the wrong sign. If p, d or f levels of I form a band edge, spin–orbit coupling mixes them, which can brighten a weak or forbidden transition, though not one that parity forbids, and can shrink the spread between polarisations.", "The onsets share the error of HSE06's gap. In our tests on 150 semiconductors to which it gave 1 to 4 eV, HSE06 missed the measured gap by 0.3 eV on average, and was up to about 1 eV too narrow in ionic ones.", "The remaining notes are on the crystal's structure and ground state.", "The gap in r²SCAN+rVV10 is typically 20 to 30% too narrow, by our tests.", "With spin–orbit coupling a gap in r²SCAN+rVV10 is usually too narrow, so it needn't be nearer the real one than the gap without."], "caution": "Some of these results are doubtful; see the notes after them.", "values": {"refractive_index_at_long_wavelengths": 2.26, "electronic_permittivity": 5.13, "refractive_index_at_589_nm": 2.4, "refractive_index_at_589_nm_by_polarisation": {"along a": 2.44, "along b": 2.45, "along c": 2.32}, "birefringence_at_long_wavelengths": 0.094, "birefringence_at_589_nm": 0.132, "abbe_number": 12, "onset_of_direct_absorption_at_1_per_μm_eV": 3.52, "onset_above_band_gap_eV": 0.46, "onset_of_direct_absorption_at_10_per_μm_eV": 3.68, "direct_absorption_at_589_nm_per_μm": 0, "efficiency_of_an_ideal_solar_cell_0.5_μm_thick_by_direct_absorption_percent": 1.3}, "structure": {"origin_choice": 2, "cell": {"a": 4.224, "b": 5.634, "c": 8.855}, "sites": [["Y", "2a", 0.25, 0.25, 0.1267], ["Se", "2b", 0.25, 0.75, 0.0911], ["I", "2b", 0.25, 0.75, 0.628]], "relaxed_in": "r²SCAN+rVV10", "starting_structure": "a calculated one, made by putting other elements into a structure from the Materials Project or the Crystallography Open Database and relaxing it with the learned potential PET-OMat"}, "ground_state": {"method": "r²SCAN+rVV10", "program": "dft", "energy_above_hull_meV_per_atom": 0, "magnetic_order": "none"}, "notes_on_the_results": {"notes": ["Every transition is moved up by 0.50 eV, which makes the least direct gap 3.07 eV, as in HSE06. That is also its band gap, to within 0.02 eV.", "The transition across r²SCAN+rVV10's least direct gap, at Γ, is forbidden or nearly so: its Kane energy 2|p|²/m is under 0.01 eV. The first transition at that point whose mean Kane energy is 1 eV or more lies 0.47 eV higher.", "Direct absorption that is under 1 per μm, but can still matter in a thick piece, begins at the least direct gap of 3.07 eV.", "Some polarisation reaches 1 per μm at 3.46 eV, and at 3.61 eV all of them do, a spread of 0.15 eV. By axis, it is first reached at 3.54 eV along a, 3.46 eV along b and 3.61 eV along c.", "Up to 10 eV, the mean ε₂, smoothed by 0.1 eV, has peaks of 8.7 at 4.1 eV, 5.9 at 5.3 eV and 7.0 at 7.1 eV.", "Sunlight (AM1.5G) offers 1.6 mA/cm² above the band gap of 3.06 eV, of which a film 500 nm thick on a mirror, with no reflection at its front, absorbs 0.5. With only the radiative loss of a perfect absorber with that gap, a film's efficiency would be 1.3%.", "Spin–orbit coupling, which is left out, narrows the least direct gap by 0.22 eV, and may move the onsets by as much."]}, "run_times": {"this_property": ["HSE06 single point with band energies (6 atoms, 64 k-points, bands at 2 k-points): 22 s on 16 vCPUs (Intel Xeon).", "r²SCAN+rVV10 single point with independent-particle optics (6 atoms, 80 k-points, 40-point k-mesh for the optics, 91 bands, k·p interpolation between the k-points): 46 s on 4 vCPUs (AMD EPYC).", "r²SCAN+rVV10 single point with independent-particle optics (6 atoms, 80 k-points, 1 k-point for the optics, 26 empty bands): 13 s on 4 vCPUs (Intel Xeon).", "Together these used 9.8 vCPU-minutes."]}}